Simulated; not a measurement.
{"formula": "Ra4Cu2Sc2O9", "space_group": "Fmmm", "property": "magnetic ordering temperature, exchange couplings and magnons", "method": {"name": "r²SCAN linear response, with a classical Monte Carlo", "program": "The DFT code and UppASD 6.0.2"}, "notes": ["The spins are turned slightly, with all the electrons free to relax, and the energy is mapped on E = −Σ J e·e over pairs of unit vectors, so a positive J favours parallel spins.", "The response leaves out the U with which the crystal was relaxed.", "The Curie–Weiss temperature is much rougher than an ordering temperature, and can have the wrong sign where couplings compete.", "A coupling's neighbours are the number of such pairs that an atom of its first site has, on average.", "With the same couplings, quantum spins S would have mean-field and Curie–Weiss temperatures (S + 1)/S times as large as these classical ones.", "The values leave out spin–orbit coupling.", "The remaining notes are on the crystal's structure and ground state.", "Nearly all the compounds of Ra from which the hull is built are copies of like elements' compounds, so a missing competing phase is likelier than usual.", "In our tests on ten oxides and oxychlorides of divalent Cu, the gap in r²SCAN with a U missed measured ones by 0.4 eV on average, and was from 1.0 too narrow to 0.4 too wide.", "r²SCAN+U can choose the wrong magnetic order, or give one to a crystal that really has none."], "caution": "Some of these results are doubtful; see the notes after them.", "structure": {"cell": {"a": 8.401, "b": 8.477, "c": 15.976}, "sites": [["Ra", "16n", 0.247, 0, 0.1302], ["Cu", "8h", 0, 0.2237, 0], ["Sc", "8c", 0, 0.25, 0.25], ["O", "4a", 0, 0, 0], ["O", "8f", 0.25, 0.25, 0.25], ["O", "8i", 0, 0, 0.2449], ["O", "16m", 0, 0.2327, 0.3882]], "relaxed_in": "r²SCAN+U (U = 3 eV on Cu)", "starting_structure": "a guess, made by putting other elements into another crystal's structure, with its cell estimated from like compounds, by learned potentials and a fit to DFT's volumes"}, "values": {"neel_temperature_K": null, "mean_field_temperature_K": null, "curie_weiss_temperature_K": -370, "model_keeps_the_order": true, "magnon_bandwidth_meV": null, "mean_spins_with_what_they_induce_μB": {"Cu": 0.2}, "chief_couplings": [{"pair": "Cu–Cu", "distance_Å": 3.79, "neighbours": 1, "spins": "opposed", "J_meV": -95.0}, {"pair": "Cu–Cu", "distance_Å": 4.69, "neighbours": 1, "spins": "parallel", "J_meV": 0.21}, {"pair": "Cu–Cu", "distance_Å": 5.97, "neighbours": 4, "spins": "half opposed", "J_meV": -0.08}, {"pair": "Cu–Cu", "distance_Å": 9.04, "neighbours": 2, "spins": "parallel", "J_meV": -0.07}, {"pair": "Cu–Cu", "distance_Å": 9.04, "neighbours": 2, "spins": "opposed", "J_meV": -0.03}]}, "ground_state": {"method": "r²SCAN+U", "program": "dft", "energy_above_hull_meV_per_atom": 0, "magnetic_order": "antiferromagnetic"}, "notes_on_the_results": {"notes": ["In this calculation it is an insulator.", "All of one atom's couplings add up to: Cu +95.2 meV. In such a sum each counts as positive where it favours this order. The model fades them out between 7 and 14 Å, and each sum is of the faded ones, though the chief couplings are given whole. In the model, parallel spins lie 95 meV per spin above this order, with the structure held.", "This order isn't quite stable in the model, but cooling it in UppASD finds nothing that is lower by a thousandth of its energy.", "In a classical Monte Carlo (UppASD) it is disordered even at a twenty-fifth of the 368 K of mean field, so no ordering temperature or magnons are given. Its couplings of over a twentieth of the strongest join the spins only into small groups.", "The response is on a k-mesh of 64 points, with a smearing of 0.05 eV.", "On Cu, r²SCAN's magnons are probably too high, as Sr₂CuO₂Cl₂'s are by nearly half."]}, "run_times": {"this_property": ["r²SCAN single point (34 atoms, 30 k-points, spin-polarised, light settings): 48 s on 16 vCPUs (Intel Xeon).", "r²SCAN single point with exchange couplings (34 atoms, 64 k-points, spin-polarised): 13 min on 16 vCPUs (Intel Xeon).", "UppASD, classical Heisenberg Monte Carlo temperature scan with the model's ground state and spin waves (4 spins and 156 couplings per cell, supercells of some thousands of spins): 40 s on 2 vCPUs (AMD EPYC).", "Together these used 3.6 vCPU-hours."]}}